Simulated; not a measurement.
{"formula": "Ti3V3Sb2", "space_group": "R32", "property": "magnetic ground state among collinear orders", "method": {"name": "r²SCAN", "program": "dft", "known_error": "On metals of V to Ni other than oxides and halides in our tests, it told rightly whether a magnet has a net moment or is an antiferromagnet in 82 of 96, made strong magnets' net moments 14% too large on average, and gave moments to 13 of 22 that have no magnetic order. Its competing phases and elements may have used any of our builds. Put on one zero, their energies agreed within 0.13 meV per atom in nine of ten, but about one magnetic run in fifty ended in another state."}, "notes": ["The moments are spins alone, and a site's is that within a sphere whose radius is about 0.4 of its atom's shortest bond.", "The values with spin–orbit coupling rest on a further run, with no atom moved and the spins started along c. All the others leave it out.", "Plain r²SCAN's moments in the antiferromagnetic metals that we tested were about right where the measured ones are large, but 1 to 2 μB too high where those are about 2 μB or less. Plain r²SCAN also gives moments, small or large, to many metals that have no magnetic order."], "caution": "Some of these results are doubtful; see the notes after them.", "values": {"magnetic_order": "antiferromagnetic", "kind_of_order_is_decided_in_this_method": true, "net_moment_μB_per_formula_unit": 0.0, "site_moments_μB": {"Ti": [0.13, -0.13, 0.0], "V": [1.13, -1.13, 1.08, -1.08]}, "with_spin_orbit": {"sizes_of_spin_moments_μB": {"V": 1.1}}, "without_it_on_the_same_k_points": {"sizes_of_spin_moments_μB": {"V": 1.11}}, "list_of_orders": [{"order": "the ground state's order (spins opposed in all of the V–V pairs at 3.08 Å, 2/3 at 3.14 Å and 1/3 of the bridged V–V pairs at 5.06 Å)", "energy_meV_per_magnetic_atom": -19.3}, {"order": "spins opposed in all of the V–V pairs at 3.08 Å, none at 3.14 Å and all of the bridged V–V pairs at 5.06 Å (0.8 μB on V)", "energy_meV_per_magnetic_atom": -4.4}, {"order": "spins opposed in 2/3 of the V–V pairs at 3.08 Å, 2/3 at 3.14 Å and none of the bridged V–V pairs at 5.06 Å (0.9 μB on V)", "energy_meV_per_magnetic_atom": -1.4}, {"order": "parallel spins (0.7 μB on V)", "energy_meV_per_magnetic_atom": 0}]}, "structure": {"cell": {"a": 7.208, "c": 8.737}, "sites": [["Ti", "9d", 0.7497, 0, 0], ["V", "9e", 0.2531, 0, 0.5], ["Sb", "6c", 0, 0, 0.2519]], "relaxed_in": "r²SCAN", "starting_structure": "a calculated one from the Open Quantum Materials Database"}, "ground_state": {"method": "r²SCAN", "program": "dft", "energy_above_hull_meV_per_atom": 53}, "notes_on_the_results": {"notes": ["By their coarse meshes of k-points, the list's energies can be several meV off.", "Spins are opposed in all of the V–V pairs at 3.08 Å and in 2/3 at 3.16 Å. The spins form alternating (101) layers, 1.3 to 2.5 Å apart.", "This is the lowest state found from nine collinear starts. The list's distances and energies, per V, are from rougher runs with fewer k-points, on the structure relaxed from parallel spins. With the two compared states relaxed and with the full k-points, this state lies 22 meV per V below parallel spins. The list leaves out further states, from +0.4 up.", "In its magnetic order, a distortion strains the crystal by up to 0.2%, which is averaged out in the structure that is given."]}}